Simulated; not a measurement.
{"formula": "Ag5AsSe4Cl2", "space_group": "Amm2", "property": "Bader charges", "method": {"name": "r²SCAN+rVV10, with Bader's analysis of the density", "program": "our DFT code", "known_error": "In our tests on over 100 crystals, our DFT code's and VASP's mean charges of an element differed by 0.01 e in the median, and by about 0.3 e at most, in perchlorates, where our DFT code's match a calculation with all the electrons."}, "notes": ["A Bader charge is not an oxidation state: in a salt it's usually smaller, and in an alloy it also counts how the atoms share the space.", "Our own script averages the atoms' charges, and gives any maximum of the density on a bond between two like atoms of a non-metal or metalloid to those atoms.", "The remaining notes are on the crystal's structure and ground state.", "r²SCAN+rVV10 puts Cu's and Ag's filled d levels too high, so such a compound's gap is typically 0.6 to 1.1 eV too narrow, and can close."], "structure": {"cell": {"a": 7.764, "b": 11.82, "c": 6.137}, "sites": [["Ag", "2a", 0, 0, 0], ["Ag", "8f", 0.2657, 0.2031, 0.5324], ["As", "2b", 0.5, 0, 0.9253], ["Se", "4c", 0.2487, 0, 0.7127], ["Se", "4e", 0.5, 0.1567, 0.1656], ["Cl", "4d", 0, 0.171, 0.2712]], "relaxed_in": "r²SCAN+rVV10", "starting_structure": "a calculated one, made by putting other elements into a structure from the Materials Project or the Crystallography Open Database and relaxing it with the learned potential PET-OMat"}, "values": {"mean_charges_e": {"Ag": 0.44, "As": 0.62, "Se": -0.39, "Cl": -0.61}, "mean_basin_volumes_Å3": {"Ag": 20.7, "As": 17.9, "Se": 27.4, "Cl": 25.4}}, "ground_state": {"method": "r²SCAN+rVV10", "program": "our DFT code", "energy_above_hull_meV_per_atom": 11, "magnetic_order": "none"}, "run_times": {"this_property": ["Our DFT code, r²SCAN+rVV10 single point with Bader charges (12 atoms, 144 k-points): 89 s on 4 vCPUs (Intel Xeon)."]}}